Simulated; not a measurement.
{"formula": "Sc4SnSiN", "space_group": "Cmcm", "property": "relaxed structure and formation energy", "method": {"name": "r²SCAN", "program": "dft", "known_error": "On alloys and other crystals with few anions or none in our tests, it missed measured formation enthalpies by 0.05 eV per atom and volumes by 1.5% on average. Its competing phases and elements may have used any of our builds. Put on one zero, their energies agreed within 0.13 meV per atom in nine of ten, but about one magnetic run in fifty ended in another state."}, "notes": ["A learned potential took the relaxation's first steps, and DFT finished it. No distortion of lower symmetry was looked for, except any that an order of spins or orbitals brings, so the crystal may be unstable against one.", "The values with spin–orbit coupling rest on a further run, with no atom moved and the spins started along c. All the others leave it out.", "The hull is built from a list of measured and predicted phases of these elements, in the same method. Most of those were relaxed by a learned potential and then loosely by DFT, which in a few left the potential's cell as it was.", "In our tests the cohesive energies of 22 transition metals missed by 0.4 eV per atom on average, and a compound carries its elements' errors in proportion.", "The states at the Fermi level are averaged over about 0.1 eV.", "A label such as Sc1 counts that element's sites, in the structure's order.", "Our list of phases has no other structure of this formula, so none was compared."], "caution": "Some of these results are doubtful; see the notes after them.", "structure": {"cell": {"a": 6.071, "b": 14.616, "c": 6.077}, "sites": [["Sc", "4c", 0, 0.086, 0.25], ["Sc", "4c", 0, 0.405, 0.25], ["Sc", "8d", 0.25, 0.25, 0], ["Sn", "4c", 0, 0.6033, 0.25], ["Si", "4c", 0, 0.8871, 0.25], ["N", "4c", 0, 0.2478, 0.25]], "relaxed_in": "r²SCAN", "before_relaxation": {"source": "a calculated one from the Alexandria database", "space_group": "Cmcm", "cell": {"a": 6.093, "b": 14.628, "c": 6.1}, "sites": [["Sc", "4c", 0, 0.0859, 0.25], ["Sc", "4c", 0, 0.4043, 0.25], ["Sc", "8d", 0.25, 0.25, 0], ["Sn", "4c", 0, 0.6027, 0.25], ["Si", "4c", 0, 0.8871, 0.25], ["N", "4c", 0, 0.2476, 0.25]]}}, "values": {"formation_energy_eV_per_atom": -1.112, "energy_above_hull_meV_per_atom": 76, "cohesive_energy_eV_per_atom": 5.23, "band_gap_eV": 0.0, "states_at_fermi_level_per_eV_per_atom": 0.75, "unenhanced_sommerfeld_coefficient_mJ_per_K2_per_mol_of_atoms": 1.77, "density_g_per_cm3": 4.2, "volume_Å3_per_atom": 19.26, "magnetic_order": "ferromagnetic", "kind_of_order_is_decided_in_this_method": false, "net_moment_μB_per_formula_unit": 0.71, "formation_energy_with_spin_orbit_eV_per_atom": -1.113, "band_gap_with_spin_orbit_eV": 0.0, "states_at_fermi_level_with_spin_orbit_per_eV_per_atom": 0.76, "dimensions_of_bonding": 3, "is_polar": false, "nearest_neighbours_Å": {"Sc–N": 2.15, "Sc–Sn": 2.9, "Sc–Si": 2.91}, "neighbours": {"Sc1": "1 N at 2.37 Å, 3 Si (1 at 2.91 and 2 at 3.06 Å), 2 Sn at 3.05 Å and 4 Sc at 3.22 Å", "Sc2": "1 N at 2.30 Å, 3 Sn (1 at 2.90 and 2 at 3.04 Å), 2 Si at 3.05 Å and 4 Sc at 3.12 Å", "Sc3": "2 N at 2.15 Å (180° apart), 2 Si at 2.94 Å, 2 Sn at 3.03 Å and 8 Sc (4 at 3.04, 2 at 3.12 and 2 at 3.22 Å)", "Sn": "9 Sc at 2.90 to 3.05 Å", "Si": "9 Sc at 2.91 to 3.06 Å", "N": "6 Sc (4 at 2.15, 1 at 2.30 and 1 at 2.37 Å) [NSc₆ octahedron, uneven bonds]"}, "lowest_mixture_of_other_formulas": [{"formula": "Sc5Sn3", "space_group": "P6_3/mcm", "share_of_atoms": 0.381, "formation_energy_eV_per_atom": -0.753, "structure_is_from": "the Materials Project"}, {"formula": "ScN", "space_group": "Fm-3m", "share_of_atoms": 0.286, "formation_energy_eV_per_atom": -2.18, "structure_is_from": "the Materials Project"}, {"formula": "Sc5Si3", "space_group": "P6_3/mcm", "share_of_atoms": 0.191, "formation_energy_eV_per_atom": -0.81, "structure_is_from": "the Materials Project"}, {"formula": "ScSi", "space_group": "Cmcm", "share_of_atoms": 0.143, "formation_energy_eV_per_atom": -0.87, "structure_is_from": "the Materials Project"}], "energy_above_that_mixture_meV_per_atom": 76}, "notes_on_the_results": {"notes": ["The formation energy is relative to hcp Sc (ferromagnetic in r²SCAN, unlike the real metal; the moments lower that metal by about 40 meV per Sc atom), grey Sn, diamond Si and N₂ molecules.", "The magnetic order is undecided, since the lowest states are too close to rank with confidence. DFT often gives a metal weak moments that the real one lacks, so this one's may not be real."]}, "run_times": {"relaxation_and_ground_state": ["The learned potential PET-MAD, first guess at the structure, which DFT may not use (14 atoms): 10 s on 4 vCPUs (AMD EPYC).", "r²SCAN single point, 7 runs (14 atoms): from 22 s (120 k-points, light settings) to 47 s (120 k-points, spin-polarised, light settings) on 4 vCPUs (Intel Xeon), summing to 4.0 min.", "r²SCAN single point, 6 runs (14 atoms): from 7 s (320 k-points) to 25 s (120 k-points, spin-polarised, light settings) on 16 vCPUs (AMD EPYC), summing to 85 s.", "r²SCAN relaxation, 3 runs (14 atoms): from 7 s (144 k-points, 4 steps) to 20 s (320 k-points, 5 steps) on 16 vCPUs, summing to 43 s.", "r²SCAN single point with band energies (14 atoms, 320 k-points, bands at 166 k-points, spin-polarised): 28 s on 16 vCPUs (AMD EPYC).", "r²SCAN single point with density of states (14 atoms, 72 k-points, 576-point k-mesh for the density of states, spin-polarised): 15 s on 16 vCPUs (AMD EPYC).", "r²SCAN+SOC single point with density of states (14 atoms, 72 k-points, 576-point k-mesh for the density of states): 42 s on 16 vCPUs (AMD EPYC).", "Together these used 73 vCPU-minutes."]}}